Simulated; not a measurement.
{"formula": "FeP2TeO8", "space_group": "P-1", "property": "refractive index and optical absorption", "method": {"name": "r²SCAN+U by independent particles, moved to HSE06's gap, without excitons, local fields, phonons or spin–orbit coupling", "program": "dft", "known_error": "We have no test on magnets, and in our tests on 54 other crystals with direct gaps over 1.2 eV, it missed the refractive index measured below the gap by 3% on average."}, "notes": ["In a magnet one shift for all transitions is crude, and those within an ion's own shell, which colour many such crystals, are missing. If p, d or f levels of Te form a band edge, spin–orbit coupling mixes them, which can brighten a weak or forbidden transition, though not one that parity forbids, and can shrink the spread between polarisations.", "Spin–orbit coupling, which is left out, narrows the band gap by an estimated 0.07 eV, and may move the onsets by as much.", "The onsets share the error of HSE06's gap. In our tests on 44 magnetic insulators of 3d metals, HSE06 missed the measured gap, mostly an edge of absorption, by 0.7 eV on average, and was usually too wide.", "The remaining notes are on the crystal's structure and ground state.", "In our tests on oxides, the gap in r²SCAN with a U missed measured ones by 0.5 eV on average, and was about as often too wide as too narrow.", "r²SCAN+U can choose the wrong magnetic order, or give one to a crystal that really has none."], "caution": "Some of these results are doubtful; see the notes after them.", "structure": {"cell": {"a": 4.919, "b": 7.071, "c": 9.824, "alpha": 88.55, "beta": 82.3, "gamma": 88.82}, "sites": [["Fe", "2i", 0.0709, 0.1864, 0.2717], ["P", "2i", 0.1077, 0.7498, 0.3957], ["P", "2i", 0.3628, 0.7204, 0.9121], ["Te", "2i", 0.4121, 0.2822, 0.8037], ["O", "2i", 0.1101, 0.7498, 0.5479], ["O", "2i", 0.1812, 0.2902, 0.6373], ["O", "2i", 0.2153, 0.8826, 0.8491], ["O", "2i", 0.262, 0.5364, 0.8451], ["O", "2i", 0.2767, 0.6975, 0.0699], ["O", "2i", 0.2417, 0.9245, 0.3178], ["O", "2i", 0.3175, 0.5904, 0.3292], ["O", "2i", 0.3275, 0.2671, 0.1104]], "relaxed_in": "r²SCAN+U (U = 2.5 eV on Fe)", "starting_structure": "a calculated one from the Materials Project"}, "values": {"refractive_index_at_long_wavelengths": 1.77, "electronic_permittivity": 3.14, "refractive_index_at_589_nm": 1.81, "refractive_index_at_589_nm_by_polarisation": {"at 40° from b": 1.73, "at 50° from b": 1.84, "at 32° from c": 1.85}, "birefringence_at_long_wavelengths": 0.109, "birefringence_at_589_nm": 0.121, "abbe_number": 30, "onset_of_direct_absorption_at_1_per_μm_eV": 3.37, "onset_above_band_gap_eV": 0.27, "onset_of_direct_absorption_at_10_per_μm_eV": 4.96, "direct_absorption_at_589_nm_per_μm": 0, "efficiency_of_an_ideal_solar_cell_0.5_μm_thick_by_direct_absorption_percent": 1.3}, "ground_state": {"method": "r²SCAN+U", "program": "dft", "energy_above_hull_meV_per_atom": 46, "magnetic_order": "antiferromagnetic"}, "notes_on_the_results": {"notes": ["Every transition is moved up by 0.54 eV, which makes the least direct gap 3.11 eV, as in HSE06. That is also its band gap.", "The transition across r²SCAN+U's least direct gap is forbidden or nearly so: its Kane energy 2|p|²/m is under 0.01 eV. The first transition at that point whose mean Kane energy is 1 eV or more lies 2.26 eV higher.", "Some polarisation reaches 1 per μm at 3.18 eV, but from 3.66 to 4.06 eV none does, and only at 4.88 eV do they all. The first polarisation lies at 41° from b and the last at 18° from a, 78° apart. In between, the strongest absorption falls back to 0.00 per μm, at 3.78 eV.", "Up to 10 eV, the mean ε₂, smoothed, has a peak of 3.2 at 6.5 eV.", "Sunlight (AM1.5G) offers 1.3 mA/cm² above the band gap of 3.10 eV, of which a film 500 nm thick on a mirror, with no reflection at its front, absorbs 0.5. With only the radiative loss of a perfect absorber with that gap, a film's efficiency would be 1.3%.", "A weaker band lies below the main absorption, and the onset at 1 per μm may be either's.", "The remaining notes are on the crystal's structure and ground state.", "The crystal's relaxation moved far from the starting structure."]}, "run_times": {"this_property": ["HSE06 single point with band energies (48 atoms, 18 k-points, bands at 7 k-points, spin-polarised): 2.9 min on 32 vCPUs (AMD EPYC).", "r²SCAN+U single point with independent-particle optics, 2 runs (48 atoms, 60 k-points, spin-polarised): 5.1 min (1 k-point for the optics, 95 empty bands) and 42 min (164 empty bands) on 16 vCPUs (AMD EPYC).", "Together these used 14 vCPU-hours."]}}